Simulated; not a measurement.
{"formula": "LiY(BH4)4", "space_group": "P-42m", "property": "Raman spectrum", "method": {"name": "harmonic modes at Γ, from force constants by displacements in r²SCAN+rVV10, and Born charges and Raman tensors by perturbation theory in r²SCAN, with Placzek's formula for a powder's areas at 532 nm and 300 K, off resonance", "program": "The DFT code, with our own scripts for the modes, their symmetries and their areas", "known_error": "In our tests on 40 insulators, half of 110 measured Raman lines were met within 1.4%, and nine in ten within 7%; the line of largest area was the one that is measured strongest in 8 of 10 crystals (whose spectra we took from memory), and no efficiency was set against a measured one."}, "notes": ["Strongest means of largest area. Widths aren't calculated, and a narrow line may stand taller.", "Only a few kinds of bond are examined in naming a mode's motion, so it may also stretch others.", "Polar modes are given at their transverse frequencies, with only the Raman area that is scattered within about 15 cm⁻¹ of those. Their longitudinal and oblique waves scatter at other frequencies, and are left out of the lines, the total and the shares.", "Stability away from Γ wasn't calculated.", "The remaining notes are on the crystal's structure and ground state.", "The gap in r²SCAN+rVV10 is typically 20 to 30% too narrow, by our tests."], "caution": "Some of these results are doubtful; see the notes after them.", "structure": {"cell": {"a": 6.127, "c": 5.538}, "sites": [["Li", "1a", 0, 0, 0], ["Y", "1d", 0.5, 0.5, 0], ["B", "4n", 0.2517, 0.2517, 0.2197], ["H", "4n", 0.131, 0.131, 0.3258], ["H", "4n", 0.2344, 0.2344, 0.9974], ["H", "8o", 0.2131, 0.4442, 0.2664]], "relaxed_in": "r²SCAN+rVV10", "starting_structure": "a calculated one from the Materials Project"}, "values": {"lines_allowed_by_symmetry": 41, "strongest_line_cm-1": 2340, "strongest_line_percent_of_area": 19, "strongest_line_efficiency_1e-9_per_cm_per_sr": 140, "total_efficiency_1e-9_per_cm_per_sr": 780, "lines": [{"frequency_cm-1": 84, "symmetry": "E", "area_percent_of_strongest": 6, "kinetic_energy_and_motion": "B 54%, H 44%; shifts BH₄ groups"}, {"frequency_cm-1": 119, "symmetry": "B2", "area_percent_of_strongest": 7, "kinetic_energy_and_motion": "B 31%, Li 28%, Y 27%"}, {"frequency_cm-1": 179, "symmetry": "B1", "area_percent_of_strongest": 28, "kinetic_energy_and_motion": "H 74%, B 26%; turns BH₄ groups"}, {"frequency_cm-1": 180, "symmetry": "E", "area_percent_of_strongest": 4, "kinetic_energy_and_motion": "B 52%, H 27%, Y 21%; shifts BH₄ groups"}, {"frequency_cm-1": 217, "symmetry": "A1", "area_percent_of_strongest": 65, "kinetic_energy_and_motion": "B 74%, H 26%; shifts BH₄ groups"}, {"frequency_cm-1": 217, "symmetry": "E", "area_percent_of_strongest": "<1", "kinetic_energy_and_motion": "H 78%, B 21%; turns BH₄ groups"}, {"frequency_cm-1": 225, "symmetry": "B1", "area_percent_of_strongest": 24, "kinetic_energy_and_motion": "H 55%, B 45%; shifts BH₄ groups"}, {"frequency_cm-1": 244, "symmetry": "B2", "area_percent_of_strongest": "<1", "kinetic_energy_and_motion": "Li 67%, B 25%"}, {"frequency_cm-1": 301, "symmetry": "E", "area_percent_of_strongest": 1, "kinetic_energy_and_motion": "Li 91%"}, {"frequency_cm-1": 426, "symmetry": "B2", "area_percent_of_strongest": "<1", "kinetic_energy_and_motion": "B 64%, H 23%; shifts BH₄ groups"}, {"frequency_cm-1": 427, "symmetry": "E", "area_percent_of_strongest": "<1", "kinetic_energy_and_motion": "B 60%, H 22%, Y 18%; shifts BH₄ groups"}, {"frequency_cm-1": 474, "symmetry": "A1", "area_percent_of_strongest": 51, "kinetic_energy_and_motion": "B 78%, H 22%; shifts BH₄ groups"}, {"frequency_cm-1": 476, "symmetry": "E", "area_percent_of_strongest": "<1", "kinetic_energy_and_motion": "H 91%; turns BH₄ groups"}, {"frequency_cm-1": 512, "symmetry": "B1", "area_percent_of_strongest": "<1", "kinetic_energy_and_motion": "H 94%; turns BH₄ groups"}, {"frequency_cm-1": 558, "symmetry": "E", "area_percent_of_strongest": 1, "kinetic_energy_and_motion": "H 96%; turns BH₄ groups"}, {"frequency_cm-1": 582, "symmetry": "B2", "area_percent_of_strongest": 2, "kinetic_energy_and_motion": "H 96%; turns BH₄ groups"}, {"frequency_cm-1": 611, "symmetry": "A1", "area_percent_of_strongest": "<1", "kinetic_energy_and_motion": "H 97%; turns BH₄ groups"}, {"frequency_cm-1": 1071, "symmetry": "B1", "area_percent_of_strongest": "<1", "kinetic_energy_and_motion": "H 86%; bends BH₄ groups"}, {"frequency_cm-1": 1071, "symmetry": "E", "area_percent_of_strongest": "<1", "kinetic_energy_and_motion": "H 86%; bends BH₄ groups"}, {"frequency_cm-1": 1115, "symmetry": "E", "area_percent_of_strongest": "<1", "kinetic_energy_and_motion": "H 85%; bends BH₄ groups"}, {"frequency_cm-1": 1116, "symmetry": "A1", "area_percent_of_strongest": 3, "kinetic_energy_and_motion": "H 86%; bends BH₄ groups"}, {"frequency_cm-1": 1131, "symmetry": "B2", "area_percent_of_strongest": "<1", "kinetic_energy_and_motion": "H 85%; bends BH₄ groups"}, {"frequency_cm-1": 1198, "symmetry": "B2", "area_percent_of_strongest": 2, "kinetic_energy_and_motion": "H 86%; bends BH₄ groups"}, {"frequency_cm-1": 1204, "symmetry": "E", "area_percent_of_strongest": 1, "kinetic_energy_and_motion": "H 88%; bends BH₄ groups"}, {"frequency_cm-1": 1237, "symmetry": "A1", "area_percent_of_strongest": 6, "kinetic_energy_and_motion": "H 90%; bends BH₄ groups"}, {"frequency_cm-1": 1251, "symmetry": "E", "area_percent_of_strongest": 11, "kinetic_energy_and_motion": "H 99%; bends BH₄ groups"}, {"frequency_cm-1": 1265, "symmetry": "B1", "area_percent_of_strongest": 2, "kinetic_energy_and_motion": "H 100%; bends BH₄ groups"}, {"frequency_cm-1": 1353, "symmetry": "E", "area_percent_of_strongest": 10, "kinetic_energy_and_motion": "H 98%; bends BH₄ groups"}, {"frequency_cm-1": 1362, "symmetry": "B2", "area_percent_of_strongest": 6, "kinetic_energy_and_motion": "H 98%; bends BH₄ groups"}, {"frequency_cm-1": 1371, "symmetry": "A1", "area_percent_of_strongest": "<1", "kinetic_energy_and_motion": "H 98%; bends BH₄ groups"}, {"frequency_cm-1": 2269, "symmetry": "E", "area_percent_of_strongest": "<1", "kinetic_energy_and_motion": "H 95%; stretches B–H"}, {"frequency_cm-1": 2276, "symmetry": "A1", "area_percent_of_strongest": 67, "kinetic_energy_and_motion": "H 95%; stretches B–H"}, {"frequency_cm-1": 2276, "symmetry": "B2", "area_percent_of_strongest": 1, "kinetic_energy_and_motion": "H 96%; stretches B–H"}, {"frequency_cm-1": 2330, "symmetry": "E", "area_percent_of_strongest": "<1", "kinetic_energy_and_motion": "H 95%; stretches B–H"}, {"frequency_cm-1": 2336, "symmetry": "B2", "area_percent_of_strongest": 3, "kinetic_energy_and_motion": "H 94%; stretches B–H"}, {"frequency_cm-1": 2340, "symmetry": "A1", "area_percent_of_strongest": 100, "kinetic_energy_and_motion": "H 96%; stretches B–H"}, {"frequency_cm-1": 2354, "symmetry": "E", "area_percent_of_strongest": 8, "kinetic_energy_and_motion": "H 91%; stretches B–H antisymmetrically"}, {"frequency_cm-1": 2366, "symmetry": "B1", "area_percent_of_strongest": 4, "kinetic_energy_and_motion": "H 91%; stretches B–H antisymmetrically"}, {"frequency_cm-1": 2566, "symmetry": "E", "area_percent_of_strongest": 21, "kinetic_energy_and_motion": "H 91%; stretches B–H antisymmetrically"}, {"frequency_cm-1": 2578, "symmetry": "B2", "area_percent_of_strongest": 28, "kinetic_energy_and_motion": "H 91%; stretches B–H antisymmetrically"}, {"frequency_cm-1": 2587, "symmetry": "A1", "area_percent_of_strongest": 70, "kinetic_energy_and_motion": "H 91%; stretches B–H antisymmetrically"}], "optical_modes_by_where_symmetry_allows_them": {"Raman": "9A1 + 6B1", "Raman and infrared": "10B2 + 16E", "neither Raman nor infrared": "6A2"}, "mean_electronic_permittivity": 2.52}, "ground_state": {"method": "r²SCAN+rVV10", "program": "dft", "energy_above_hull_meV_per_atom": 15, "magnetic_order": "none"}, "notes_on_the_results": {"notes": ["The line at 2587 cm⁻¹ is 70% as strong as the strongest, so the calculation's error could make them change places.", "In the vibration at 2340 cm⁻¹, with the largest move of an atom taken as 0.1 Å, the first-order changes of length include −0.02 to +0.10 Å for B–H (1.20 to 1.24 Å long, and changing most at 1.23) and 0.00 to +0.02 Å for Y–H (2.30 to 2.32 Å long).", "For the three strongest lines, the sites with at least 15% of the kinetic energy are: H3 (93%) in the A1 line at 2340 cm⁻¹; H1 (89%) in the A1 line at 2587 cm⁻¹; H2 (92%) in the A1 line at 2276 cm⁻¹. An element's sites are numbered in the structure's order."]}, "run_times": {"this_property": ["r²SCAN+rVV10 finite-difference Γ-point phonons with their ground state (22 atoms, 48 k-points): 46 s on 16 vCPUs (AMD EPYC).", "r²SCAN DFPT permittivity and Born charges with their ground state (22 atoms, 48 k-points, further k-points of its own for the field's response): 9 s on 16 vCPUs (AMD EPYC).", "r²SCAN DFPT Raman tensors and χ⁽²⁾ with their ground state (22 atoms, 3×3×3 k-mesh, 4×4×4 k-mesh for the density and further k-points of its own for the field's response): 32 s on 16 vCPUs (Intel Xeon).", "Together these used 23 vCPU-minutes."]}}